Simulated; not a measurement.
{"formula": "Er2Co(SO4)2(TeO3)2", "space_group": "P-1", "property": "band gap and magnetic moments under pressure", "method": {"name": "r²SCAN+U (U = 2.3 eV on Co), from cells of slightly less and more volume with the shape and atoms relaxed, at 0 K", "program": "our DFT code", "known_error": "In our tests of r²SCAN on nine mostly stiff crystals without moments, the gap's dE/d ln V was on average 1.0 eV from the measured one and its dE/dP 7 meV per GPa, though a soft crystal's error per GPa can be many times that, and those tests say nothing of a magnet's slopes; none of those tests used our PAW files with 4f in the core."}, "notes": ["The slopes leave out spin–orbit coupling, which can change them.", "The remaining notes are on the crystal's structure and ground state.", "Er is calculated as trivalent, with its 4f electrons held in the core, so their moment and levels are left out. Its PAW file is pslibrary's, regenerated with an added f projector that was set by agreement with VASP.", "VASP's runs for spin–orbit coupling didn't start from the ground state's filling of the orbitals, and with a U they may have ended in others.", "In our tests on oxides, the gap in r²SCAN with a U missed measured ones by 0.5 eV on average, and was about as often too wide as too narrow.", "The ground state's values with spin–orbit coupling are our DFT code's without it, plus the changes that VASP finds in r²SCAN+U, since our DFT code can't add it with our PAW files that hold 4f electrons in the core.", "r²SCAN+U can choose the wrong magnetic order, or give one to a crystal that really has none."], "caution": "The crystal's structure or ground state is in some doubt; see the notes after the results.", "values": {"gap_slope_with_pressure_meV_per_GPa": null, "gap_slope_with_log_volume_eV": null, "least_direct_gap_slope_with_log_volume_eV": null, "log_moment_slope_with_log_volume": null, "hydrostatic_bulk_modulus_GPa": null}, "structure": {"cell": {"a": 5.228, "b": 7.756, "c": 8.041, "alpha": 64.59, "beta": 72.86, "gamma": 85.71}, "sites": [["Er", "2i", 0.0779, 0.2517, 0.5186], ["Co", "1a", 0, 0, 0], ["Te", "2i", 0.4856, 0.7243, 0.1637], ["S", "2i", 0.2369, 0.7555, 0.7469], ["O", "2i", 0.0978, 0.5939, 0.7522], ["O", "2i", 0.1331, 0.7735, 0.9295], ["O", "2i", 0.179, 0.9269, 0.5849], ["O", "2i", 0.2474, 0.5585, 0.3983], ["O", "2i", 0.2516, 0.9215, 0.1723], ["O", "2i", 0.2746, 0.1957, 0.7458], ["O", "2i", 0.4728, 0.2692, 0.2893]], "relaxed_in": "r²SCAN+U (U = 2.3 eV on Co)", "starting_structure": "a calculated one from the Materials Project"}, "ground_state": {"method": "r²SCAN+U", "program": "our DFT code", "energy_above_hull_meV_per_atom": 0, "band_gap_eV": 3.68, "band_gap_with_spin_orbit_eV": 3.67, "magnetic_order_without_4f_moments": "ferromagnetic", "kind_of_order_is_decided_in_this_method": false}, "notes_on_the_results": {"notes": ["Under pressure the structure rearranges, with atoms moving by up to 0.13 Å, so the numbers that follow may be far off, and don't count as results. With 2% less and more volume (steps of 0.02 in ln V), and the shape and atoms relaxed, in the same magnetic order, the pressure changes by +1.08 and −0.84 GPa, which is a bulk modulus of 48.0 GPa. Each 1% of volume changes a by 0.36%, b by 0.21% and c by 0.32%, and the angles too. The r²SCAN+U gap changes by −34 meV when squeezed and by +36 meV when stretched, so dE/d ln V is 1.73 eV and dE/dP is −36.0 meV per GPa. The least direct gap changes by −41 meV when squeezed and by +38 meV when stretched, so its dE/d ln V is 1.98 eV and its dE/dP is −41.3 meV per GPa. The integral of the spin density's size, which is 0.15 μB per atom, changes by +0.02% when squeezed and by −0.02% when stretched, so d ln m/d ln V is −0.01. The net moment doesn't change.", "The remaining notes are on the crystal's structure and ground state.", "The magnetic order is undecided, since the lowest states are too close to rank with confidence."]}, "run_times": {"this_property": ["Our DFT code, r²SCAN+U relaxation in a fixed cell, 11 runs (21 atoms, 160 k-points, spin-polarised): from 79 s (3 steps) to 7.2 min (6 steps) on 16 vCPUs (AMD EPYC), summing to 31 min.", "Our DFT code, r²SCAN+U single point with band energies, 3 runs (21 atoms, 160 k-points, spin-polarised): from 44 s (bands at 66 k-points) to 65 s (bands at 68 k-points) on 16 vCPUs (AMD EPYC), summing to 2.7 min.", "Together these used 9.0 vCPU-hours."]}}